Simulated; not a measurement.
{"formula": "Fe2IrPt8", "space_group": "C2/m", "property": "Mössbauer parameters", "of": {"nucleus": "193Ir"}, "method": {"name": "r²SCAN", "program": "dft", "known_error": "These runs use the DFT code's usual PAW data, as the ground state did."}, "notes": ["The hyperfine field rests on the calculated magnetic order, leaves out its orbital and dipolar parts, which can be as large, and isn't given as a value. It has hardly been tested at this nucleus, and may be several times off.", "Spin–orbit coupling is left out, which can move the gradients at and beside Ir and Pt. In our tests it moved some heavy elements' by next to nothing, and Bi's in Bi₂Se₃ by over half.", "The gradients are those of the magnetic state, whose order, uneven filling of the orbitals or slight distortion can give a site a gradient or an asymmetry that the structure's symmetry forbids.", "The remaining notes are on the crystal's structure and ground state.", "r²SCAN puts the magnetic metals Cr, Fe and Co too low in energy beside many of their compounds, so one that has been made can seem unstable, most of all where that element is among its competing phases.", "r²SCAN can give a metal moments that are too large, or that the real one lacks, and can choose the wrong order."], "structure": {"cell": {"a": 14.014, "b": 3.903, "c": 6.189, "beta": 106.46}, "sites": [["Fe", "4i", 0.2759, 0, 0.3544], ["Ir", "2a", 0, 0, 0], ["Pt", "4i", 0.0977, 0, 0.4548], ["Pt", "4i", 0.1812, 0, 0.9142], ["Pt", "4i", 0.3559, 0, 0.7974], ["Pt", "4i", 0.4529, 0, 0.2693]], "relaxed_in": "r²SCAN", "starting_structure": "a calculated one from the Alexandria database"}, "values": {"sites": {"Ir": {"isomer_shift_mm_per_s": -0.85, "quadrupole_splitting_mm_per_s": -0.34, "Vzz_1e21_V_per_m2": -2.17, "asymmetry": 0.15, "Vzz_axis": "at 14° to its shortest bond (to Pt)", "contact_hyperfine_field_T": null}}}, "ground_state": {"method": "r²SCAN", "program": "dft", "energy_above_hull_meV_per_atom": 78, "magnetic_order": "ferromagnetic"}, "notes_on_the_results": {"notes": ["The parameters are for atoms at rest. Velocities are for the γ ray of 73 keV. The splitting has the sign of eQVzz, for the ground level's tabulated quadrupole moment Q of +751 mb (Stone, IAEA, INDC(NDS)-0833, 2021).", "At Ir the calculation gives a contact hyperfine field of −41.7 T, counted as positive along the crystal's net spin moment.", "By Löwdin's projections in the DFT code, Ir's d orbitals hold 7.98 electrons, and dxy + dx²−y² − (dxz + dyz)/2 − dz² is +0.05, with z along the axis of Vzz. These counts move charge from anions to cations, so they compare only between sites with like neighbours, and to about 0.03 electron. A positive imbalance makes Vzz more positive, but uneven p orbitals, which aren't counted, often outweigh it.", "The isomer shift is against Ir metal, from the density at the nucleus by a straight line that is fitted to the measured shifts of 7 sites. So few sites make the known error itself unsure, and five of them are complex ions, which we calculated in salts of our own choice."]}, "run_times": {"this_property": ["r²SCAN single point with electric field gradients (11 atoms, 1,280 k-points, spin-polarised): 3.3 min on 16 vCPUs (Intel Xeon).", "r²SCAN single point with electric field gradients on a coarser k-mesh as a check (11 atoms, 600 k-points, spin-polarised): 67 s on 16 vCPUs (Intel Xeon).", "r²SCAN single point (11 atoms, 588 k-points, spin-polarised): 53 s on 16 vCPUs (AMD EPYC).", "Together these used 85 vCPU-minutes."]}}